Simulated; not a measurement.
{"formula": "Ca3Ag6In5", "space_group": "Immm", "property": "relaxed structure and formation energy", "method": {"name": "r²SCAN", "program": "dft", "known_error": "On alloys and other crystals with few anions or none in our tests, it missed measured formation enthalpies by 0.05 eV per atom and volumes by 1.5% on average. Its competing phases and elements may have used any of our builds. Put on one zero, their energies agreed within 0.13 meV per atom in nine of ten, but about one magnetic run in fifty ended in another state."}, "notes": ["A learned potential took the relaxation's first steps, and DFT finished it. No distortion of lower symmetry was looked for, except any that an order of spins or orbitals brings, so the crystal may be unstable against one.", "The hull is built from a list of measured and predicted phases of these elements, in the same method. Most of those were relaxed by a learned potential and then loosely by DFT, which in a few left the potential's cell as it was.", "In our tests the cohesive energies of 22 transition metals missed by 0.4 eV per atom on average, and a compound carries its elements' errors in proportion.", "The states at the Fermi level are averaged over about 0.1 eV.", "A label such as Ca1 counts that element's sites, in the structure's order.", "The formation energy is relative to fcc Ca, fcc Ag and tetragonal In.", "Our list of phases has no other structure of this formula, so none was compared."], "values": {"formation_energy_eV_per_atom": -0.335, "energy_above_hull_meV_per_atom": 19, "cohesive_energy_eV_per_atom": 2.87, "band_gap_eV": 0.0, "states_at_fermi_level_per_eV_per_atom": 0.41, "unenhanced_sommerfeld_coefficient_mJ_per_K2_per_mol_of_atoms": 0.97, "density_g_per_cm3": 6.91, "volume_Å3_per_atom": 23.02, "magnetic_order": "none", "dimensions_of_bonding": 3, "is_polar": false, "nearest_neighbours_Å": {"Ag–In": 2.78, "Ca–Ag": 3.2}, "neighbours": {"Ca1": "4 Ag at 3.20 Å and 8 In at 3.67 Å", "Ca2": "8 Ag (2 at 3.23, 4 at 3.38 and 2 at 3.72 Å) and 8 In (4 at 3.35, 2 at 3.47 and 2 at 3.55 Å)", "Ag1": "4 In (2 at 2.86 and 2 at 3.03 Å), 4 Ag at 2.94 Å and 2 Ca at 3.23 Å", "Ag2": "4 In (3 at 2.78 and 1 at 2.91 Å), 2 Ag at 2.94 Å and 4 Ca (1 at 3.20, 2 at 3.38 and 1 at 3.72 Å) [1 more Ag at 3.38 Å]", "In1": "8 Ag (4 at 2.78 and 4 at 3.03 Å) and 4 Ca at 3.55 Å", "In2": "4 Ag (2 at 2.78, 1 at 2.86 and 1 at 2.91 Å), 1 In at 2.92 Å and 5 Ca (2 at 3.35, 1 at 3.47 and 2 at 3.67 Å)"}, "lowest_mixture_of_other_formulas": [{"formula": "CaIn2", "space_group": "P6_3/mmc", "share_of_atoms": 0.536, "formation_energy_eV_per_atom": -0.594, "structure_is_from": "the Materials Project"}, {"formula": "Ag", "share_of_atoms": 0.304}, {"formula": "Ca2Ag7", "space_group": "Cmcm", "share_of_atoms": 0.161, "formation_energy_eV_per_atom": -0.218, "structure_is_from": "the Materials Project"}], "energy_above_that_mixture_meV_per_atom": 19}, "structure": {"cell": {"a": 4.76, "b": 9.854, "c": 13.745}, "sites": [["Ca", "2a", 0, 0, 0], ["Ca", "4i", 0, 0, 0.3082], ["Ag", "4h", 0, 0.19, 0.5], ["Ag", "8l", 0, 0.2756, 0.1228], ["In", "2d", 0.5, 0, 0.5], ["In", "8l", 0, 0.3516, 0.327]], "relaxed_in": "r²SCAN", "before_relaxation": {"source": "a calculated one from the Alexandria database", "space_group": "Immm", "cell": {"a": 4.784, "b": 9.798, "c": 14.128}, "sites": [["Ca", "2a", 0, 0, 0], ["Ca", "4i", 0, 0, 0.31], ["Ag", "4h", 0, 0.1953, 0.5], ["Ag", "8l", 0, 0.2766, 0.1239], ["In", "2d", 0.5, 0, 0.5], ["In", "8l", 0, 0.3504, 0.325]]}}, "notes_on_the_results": {"notes": ["The relaxed crystal is itself among the listed phases, one from Alexandria.", "No lower state came from starting with parallel spins."]}, "run_times": {"relaxation_and_ground_state": ["The learned potential PET-MAD, first guess at the structure, which DFT may not use (14 atoms): 12 s on 4 vCPUs (AMD EPYC).", "r²SCAN single point, 2 runs (14 atoms): 32 s (135 k-points, light settings) and 40 s (45 k-points, spin-polarised) on 4 vCPUs (Intel Xeon).", "r²SCAN single point, 3 runs (14 atoms): from 9 s (288 k-points) to 15 s (135 k-points, spin-polarised, light settings) on 16 vCPUs, summing to 34 s.", "r²SCAN relaxation, 2 runs (14 atoms): 12 s (135 k-points, 5 steps) and 14 s (288 k-points, 4 steps) on 16 vCPUs (AMD EPYC).", "r²SCAN single point with band energies (14 atoms, 135 k-points, bands at 148 k-points): 14 s on 16 vCPUs (AMD EPYC).", "Together these used 25 vCPU-minutes."]}}